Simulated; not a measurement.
{"formula": "Pd7InAs2Te2", "space_group": "I4/mmm", "property": "relaxed structure and formation energy", "method": {"name": "r²SCAN", "program": "dft", "known_error": "On compounds other than oxides and halides in our tests, it missed measured formation enthalpies by 0.06 eV per atom and volumes by 1.6% on average. Its competing phases and elements may have used any of our builds. Put on one zero, their energies agreed within 0.13 meV per atom in nine of ten, but about one magnetic run in fifty ended in another state."}, "notes": ["A learned potential took the relaxation's first steps, and DFT finished it. No distortion of lower symmetry was looked for, except any that an order of spins or orbitals brings, so the crystal may be unstable against one.", "The values with spin–orbit coupling rest on a further run, with no atom moved. All the others leave it out.", "The hull is built from a list of measured and predicted phases of these elements, in the same method. Most of those were relaxed by a learned potential and then loosely by DFT, which in a few left the potential's cell as it was.", "In our tests the cohesive energies of 22 transition metals missed by 0.4 eV per atom on average, and a compound carries its elements' errors in proportion.", "The states at the Fermi level are averaged over about 0.1 eV.", "A label such as Pd1 counts that element's sites, in the structure's order.", "Our list of phases has no other structure of this formula, so none was compared."], "structure": {"cell": {"a": 3.956, "c": 29.573}, "sites": [["Pd", "2a", 0, 0, 0], ["Pd", "4e", 0, 0, 0.201], ["Pd", "8g", 0, 0.5, 0.0703], ["In", "2b", 0, 0, 0.5], ["As", "4e", 0, 0, 0.1188], ["Te", "4e", 0, 0, 0.2924]], "relaxed_in": "r²SCAN", "before_relaxation": {"source": "a calculated one from the Alexandria database", "space_group": "I4/mmm", "cell": {"a": 3.988, "c": 29.945}, "sites": [["Pd", "2a", 0, 0, 0], ["Pd", "4e", 0, 0, 0.2007], ["Pd", "8g", 0, 0.5, 0.0703], ["In", "2b", 0, 0, 0.5], ["As", "4e", 0, 0, 0.1186], ["Te", "4e", 0, 0, 0.2911]]}}, "values": {"formation_energy_eV_per_atom": -0.42, "energy_above_hull_meV_per_atom": 35, "cohesive_energy_eV_per_atom": 3.87, "band_gap_eV": 0.0, "states_at_fermi_level_per_eV_per_atom": 0.28, "unenhanced_sommerfeld_coefficient_mJ_per_K2_per_mol_of_atoms": 0.65, "density_g_per_cm3": 9.08, "volume_Å3_per_atom": 19.28, "magnetic_order": "none", "formation_energy_with_spin_orbit_eV_per_atom": -0.417, "band_gap_with_spin_orbit_eV": 0.0, "states_at_fermi_level_with_spin_orbit_per_eV_per_atom": 0.27, "dimensions_of_bonding": 3, "is_polar": false, "nearest_neighbours_Å": {"Pd–As": 2.43, "Pd–Te": 2.7, "Pd–In": 2.8}, "neighbours": {"Pd1": "4 In at 2.80 Å and 8 Pd at 2.87 Å [cuboctahedron]", "Pd2": "1 As at 2.43 Å and 5 Te (1 at 2.70 and 4 at 2.80 Å) [PdAsTe₅ octahedron, angles 86 to 94°]", "Pd3": "2 As at 2.44 Å (108° apart), 6 Pd (4 at 2.80 and 2 at 2.87 Å) and 2 In at 2.87 Å", "In": "12 Pd (4 at 2.80 and 8 at 2.87 Å) [cuboctahedron]", "As": "5 Pd (1 at 2.43 and 4 at 2.44 Å)", "Te": "5 Pd (1 at 2.70 and 4 at 2.80 Å) [TePd₅ square pyramid]"}, "shortest_distances_of_other_pairs_Å": {"In–In": 3.96}, "lowest_mixture_of_other_formulas": [{"formula": "Pd5InAs", "space_group": "P4/mmm", "share_of_atoms": 0.583, "formation_energy_eV_per_atom": -0.528, "structure_is_from": "the Materials Project"}, {"formula": "PdTe2", "space_group": "P-3m1", "share_of_atoms": 0.188, "formation_energy_eV_per_atom": -0.334, "structure_is_from": "the Materials Project"}, {"formula": "PdAs2", "space_group": "Pa-3", "share_of_atoms": 0.125, "formation_energy_eV_per_atom": -0.345, "structure_is_from": "the Materials Project"}, {"formula": "Pd3Te2", "space_group": "R32", "share_of_atoms": 0.104, "formation_energy_eV_per_atom": -0.398, "structure_is_from": "OQMD"}], "energy_above_that_mixture_meV_per_atom": 35}, "notes_on_the_results": {"notes": ["Through its 1 As and 5 Te, Pd2 shares edges with 8 Pd, and corners with 8 Pd (Pd–As/Te–Pd 126 to 172°). Through its 2 As, Pd3 shares corners with 8 Pd (Pd–As–Pd 70 to 126°). That count leaves out In.", "The formation energy is relative to fcc Pd (ferromagnetic in r²SCAN, unlike the real metal; the moments lower that metal by about 10 meV per Pd atom), tetragonal In, black As (not its usual form) and trigonal Te.", "No lower state came from starting with parallel or opposed spins."]}, "run_times": {"relaxation_and_ground_state": ["The learned potential PET-MAD, first guess at the structure, which DFT may not use (12 atoms): 13 s on 4 vCPUs (AMD EPYC).", "r²SCAN single point, 8 runs (12 atoms): from 16 s (200 k-points, light settings) to 45 s (243 k-points, spin-polarised, light settings) on 4 vCPUs (Intel Xeon), summing to 3.9 min.", "r²SCAN single point, 3 runs (24 atoms, 100 k-points, spin-polarised, light settings): 25 to 42 s each on 16 vCPUs, summing to 94 s.", "r²SCAN relaxation (12 atoms, 200 k-points, 6 steps): 12 s on 16 vCPUs (AMD EPYC).", "r²SCAN single point with band energies (12 atoms, 200 k-points, bands at 119 k-points): 21 s on 16 vCPUs (Intel Xeon).", "r²SCAN single point with density of states (12 atoms, 81 k-points, 648-point k-mesh for the density of states): 22 s on 4 vCPUs (Intel Xeon).", "r²SCAN+SOC single point with density of states (12 atoms, 81 k-points, 648-point k-mesh for the density of states): 55 s on 16 vCPUs (Intel Xeon).", "Together these used 66 vCPU-minutes."]}}